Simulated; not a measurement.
{"formula": "LaPdSbO6", "space_group": "P312", "property": "point defect", "of": {"defect": "Sb on Pd's site"}, "method": {"name": "r²SCAN supercell at one k-point, searched from several starting structures in PBEsol, relaxed in VASP, given its energies by single points in our DFT code, corrected for its size, and set against HSE06's band edges", "program": "VASP 6.6.1 for the supercells' structures, with our DFT code for their energies, our DFT code for the band edges and the permittivity, and pydefect 0.10.1 for the correction", "known_error": "This sort of defect wasn't checked systematically, but donors' levels deeper than 0.1 eV were 0.4 eV from measured ones on average, and anion vacancies' 0.6 eV; formation energies were 0.5 eV off for Schottky and Frenkel pairs, nearly all in halides, and a like calculation of neutral oxygen vacancies was 0.8 eV off. All those tests but the oxygen vacancies' had VASP's energies for the supercells, and not our DFT code's. The cells weren't relaxed again in our DFT code, which would usually change the energies only slightly. A capture's relaxation and emission peak are more sensitive to that."}, "notes": ["Charges from +1 to −1 were calculated, in a supercell of 72 atoms whose images lie 10.5 Å apart. There, at one mean-value k-point, away from Γ, VASP relaxed nine defect structures with PBEsol, and then, with r²SCAN, the best at each charge that the defect held. A relaxation stops, often at its first step in the second functional, once it is predicted to gain under 4 meV more in the first or 8 meV in the second, and that gain is counted. One that runs out of steps may have up to 50 meV left. The size correction (after Kumagai and Oba) uses a static permittivity of 12.9 to 15.3 by axis.", "Only the nearest neighbours are listed, so longer bonds may be left out. In such a compound of Pd, HSE06's gap may be too wide as well as too narrow, and the levels' depths err with it. The edges' error also passes into the formation energies of charged states, and of those with a shallow or localised carrier.", "The remaining notes are on the crystal's structure and ground state.", "In our tests on compounds of Rh, Ir, Pd, Pt or Au with oxygen or a halogen, the gap in r²SCAN was typically 30 to 50% narrower than HSE06's, which may itself be too wide."], "caution": "Some of these results are doubtful; see the notes after them.", "values": {"host_band_gap_eV": 3.55, "stable_charges": [1, 0], "further_charges_may_be_stable": true, "transition_levels": [{"charges": "+1/0", "above_valence_band_eV": 2.53, "below_conduction_band_eV": 1.02, "kind": "electron localised at the defect"}], "formation_energy_with_fermi_level_at_valence_band_top_eV": {"+1": -2.45, "0": 0.07}, "formation_energy_with_fermi_level_in_mid_gap_eV": -0.68, "growth_for_these_energies": {"chemical_potentials_from_elements_at_0_K_eV": {"Sb": -4.06, "Pd": -0.66}, "in_equilibrium_with": ["solid LaSbO₄ from the Materials Project", "solid PdO from the Materials Project", "solid LaSb₃O₉ from the Materials Project"]}, "opposite_growth": {"chemical_potentials_from_elements_at_0_K_eV": {"Sb": -4.44, "Pd": -0.66}, "in_equilibrium_with": ["solid LaSbO₄ from the Materials Project", "solid PdO from the Materials Project", "solid LaPd₂O₄ from the Materials Project"], "adds_to_formation_energy_eV": 0.38}, "unpaired_electrons": {"+1": 0, "0": 1}, "capture_of_a_carrier": {"charge_before": 0, "captures": "hole", "zero_phonon_line_eV": 2.53, "relaxation_energy_eV": 1.0, "mean_phonon_energy_meV": 53, "huang_rhys_factor": 19.1, "classical_barrier_to_nonradiative_capture_eV": 0.58, "emission_peak_if_radiative_eV": 1.52, "emission_width_at_300_K_eV": 0.62}}, "structure": {"cell": {"a": 5.232, "c": 5.237}, "sites": [["La", "1a", 0, 0, 0], ["Pd", "1d", "1/3", "2/3", 0.5], ["Sb", "1f", "2/3", "1/3", 0.5], ["O", "6l", 0.3673, 0.0014, 0.7107]], "relaxed_in": "r²SCAN", "starting_structure": "a calculated one, made by putting other elements into a structure from the Materials Project or the Crystallography Open Database and relaxing it with the learned potential PET-OMat"}, "ground_state": {"method": "r²SCAN", "program": "our DFT code", "energy_above_hull_meV_per_atom": 0, "magnetic_order": "none"}, "notes_on_the_results": {"notes": ["Aligned by the mean electrostatic potential, HSE06's valence-band top lies 0.92 eV below r²SCAN's, and its conduction-band bottom 0.44 eV above r²SCAN's, whose gap is 2.19 eV with the supercell's settings. These values leave out spin–orbit coupling, which narrows the ground state's gap by 0.05 eV. Unless it is said below, a deep level stays put while those edges move, so its depth changes by that edge's shift.", "The formation energies and levels are from single points in our DFT code with r²SCAN, at the same k-point, on the structures that VASP relaxed: the perfect cell's and the defect's at a charge of +1, and also as the trapped electron distorts it. The elements' energies are our DFT code's too, as the chemical potentials are. The structures, the spins, the orbitals that decide which states count and the relaxation that follows a capture are VASP's. So are r²SCAN's own gap and band edges above, and the energy by which the perfect crystal traps a carrier, which therefore compares only roughly with the energies here.", "At the level (+1/0) the electron is localised on a single Pd (one with 6 O neighbours). Its energy is taken from the orbital that it fills, in the distorted cell with that orbital empty, since r²SCAN would spread it out, and moves with the conduction-band bottom from r²SCAN to HSE06. It isn't known whether the defect can turn negative, since no starting structure put a second electron into the first one's distortion.", "At a charge of +1, it has 6 O at 1.99 Å, where Pd had 6 O at 2.00 Å. At a charge of 0 the defect has the localised electron. 50% of its orbital is on one Pd, with 29% in all on two O nearby. The Pd's 6 bonds to O, of 2.00 Å, lengthen by between 0.02 and 0.21 Å.", "By these energies the crystal can't form from O₂ at 1000 K and 1 bar (−1.10 eV for O), so the growth that needs the least of that gas is taken, whether or not it is the best.", "At a charge of 0 the defect can capture a hole from the valence-band top, which frees 2.53 eV. The atoms then move, by 2.4 amu^½ Å in mass-weighted distance, and give 1.00 eV to phonons, so the emission peaks at 1.52 eV. Of that relaxation, 0.25 eV is the correction for the cell's size, mostly for the ions' polarisation beyond it. The motion and its forces are only those within the cell. By the forces that set off that motion, the phonons' mean energy is 53 meV, and so the Huang–Rhys factor is 19. That makes the band 0.54 eV wide at half its height in the cold, and 0.62 eV at 300 K. The two states' parabolas cross 0.58 eV up, which is the classical barrier to capture without light. Any error in HSE06's gap passes into these energies. Stiff modes rule the phonons' mean energy, so the Huang–Rhys factor is a lower bound. The hole is taken from its band's edge, though by this method it first traps itself in this crystal, by 0.40 eV, which would lower the zero-phonon line by as much. In our tests in GaN, this method's emission peaks were 0.15 to 0.9 eV too low.", "At a charge of −1 the extra electrons spread widely from each of the search's usual starting structures that settled in PBEsol, whose conduction band lies too low. So three distorted starting structures were relaxed again at a k-point where that band lies 0.13 eV higher. None gave a settled structure with those electrons localised in the gap. A DX centre isn't ruled out.", "By this method an electron also traps itself in the perfect crystal, by 0.79 eV, so no more than the rest of its depth binds it to the defect.", "With the Fermi level less than 2.45 eV above the valence-band top its energy is below zero, so it would form until it had pushed the Fermi level back."]}, "run_times": {"this_property": ["Our DFT code, r²SCAN single point, 4 runs: from 6 s (9 atoms, 81 k-points) to 77 s (72 atoms, 1 k-point) on 4 vCPUs, summing to 2.3 min.", "Our DFT code, HSE06 single point with band energies (9 atoms, 81 k-points, bands at 7 k-points): 1.8 min on 16 vCPUs (AMD EPYC).", "Our DFT code, r²SCAN single point with band energies (9 atoms, 6×6×6 k-mesh, bands at 4 k-points): 10 s on 4 vCPUs (AMD EPYC).", "Our DFT code, r²SCAN DFPT Γ-point phonons, permittivity and Born charges with their ground state (9 atoms, 5×5×5 k-mesh, further k-points of its own for the field's response): 99 s on 4 vCPUs (Intel Xeon Platinum 8259CL).", "pydefect, finite-size charge corrections, 13 runs: 2 to 4 s each on 4 vCPUs, summing to 30 s.", "Our DFT code, r²SCAN single point with band energies (9 atoms, 6×6×6 k-mesh, bands at 18 k-points): 13 s on 4 vCPUs (Intel Xeon).", "Its runs, timed or not, include those on the perfect crystal, and any on an element, but not those behind its hull of competing phases."]}}